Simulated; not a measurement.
{"formula": "Gd3Ru", "space_group": "Pnma", "property": "magnetic moments under pressure", "method": {"name": "r²SCAN, from cells of slightly less and more volume with the shape and atoms relaxed, at 0 K", "program": "dft", "known_error": "In our tests of r²SCAN on three strongly magnetic metals, the net moment's fall with pressure was within 12% of the measured one in two of them, but three times too small in YFe₂, and in 29 crystals whose d ln m/d ln V was 1 or more, another meta-GGA found no magnetic order in half, and typically differed by a factor of two in the rest."}, "notes": ["The remaining notes are on the crystal's structure and ground state.", "r²SCAN can give a metal moments that are too large, or that the real one lacks, and can choose the wrong order."], "caution": "Some of these results are doubtful; see the notes after them.", "values": {"log_moment_slope_with_log_volume": 0.11, "hydrostatic_bulk_modulus_GPa": 54.0}, "structure": {"cell": {"a": 7.227, "b": 9.575, "c": 6.329}, "sites": [["Gd", "4c", 0.0453, 0.25, 0.1429], ["Gd", "8d", 0.1716, 0.0671, 0.6701], ["Ru", "4c", 0.3801, 0.25, 0.9461]], "relaxed_in": "r²SCAN", "starting_structure": "a calculated one from the Open Quantum Materials Database"}, "ground_state": {"method": "r²SCAN", "program": "dft", "energy_above_hull_meV_per_atom": 0, "magnetic_order": "ferromagnetic", "kind_of_order_is_decided_in_this_method": false}, "notes_on_the_results": {"notes": ["With 2% less and more volume (steps of 0.02 in ln V), and the shape and atoms relaxed, in the same magnetic order, the pressure changes by +1.12 and −1.04 GPa, which is a bulk modulus of 54.0 GPa. Each 1% of volume changes a by 0.24%, b by 0.42% and c by 0.34%.", "The integral of the spin density's size, which is 5.87 μB per atom, changes by −0.22% when squeezed and by +0.22% when stretched, so d ln m/d ln V is 0.11. The net moment changes by −0.026 and +0.025 μB per formula unit.", "Its elastic constants didn't settle whether the structure is mechanically stable, and these results are for it with its symmetry kept.", "The remaining notes are on the crystal's structure and ground state.", "The magnetic order is undecided, since the lowest states are too close to rank with confidence."]}, "run_times": {"this_property": ["r²SCAN relaxation in a fixed cell, 6 runs (16 atoms, 200 k-points, spin-polarised): from 31 s (1 step) to 6.8 min (5 steps) on 16 vCPUs, summing to 22 min."]}}